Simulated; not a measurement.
{"material": "amorphous HfO₂ on InAs", "family": "amorphous insulators on silicon, germanium and other cubic channels", "design": {"channel": "InAs", "host": "Hf", "guest": null, "share": 0.1, "nitrogen": 0}, "what": "one periodic stack of amorphous HfO₂ and InAs(001), with two interfaces", "formula": "Hf50In48As40O112", "method": "A stack is periodic, with two abrupt interfaces on InAs(001), and has no native oxide, interlayer, hydrogen or fixed charge. Both of the channel's faces end in In. The insulator has just enough extra anions to take the electrons of the faces' cut bonds. The insulator was melted and quenched between the faces by the learned potential PET-MAD, with every mass set to 25 u, under restraints that keep the channel whole, its back bonds free of anions, the anions apart and the film unpolarised. Then r²SCAN relaxed it for up to about eight steps at one k-point, with the channel's inner planes held, and lined up the two sides by the potentials at their atoms. The insulator's edges are medians over 6 cells of the glass alone, which PET-MAD quenched and r²SCAN relaxed. They are from PBE0 with 1/ε∞ of exact exchange, in one snapshot of PET-MAD's zero-point and 300 K vibrations. The channel's edges are HSE06's at r²SCAN's lattice, with the valence edge raised as spin–orbit coupling raises r²SCAN's. The code is our DFT code, but for the channel's lattice and spin–orbit shift and the glass's ε∞, which are VASP's.", "check_against_measurements": {"summary": "This method failed its check, against internal photoemission from one group on 12 channels and photoemission from seven groups on silicon. Between channels, a change in the insulator's conduction edge over the channel's valence edge was 0.68 eV off (root mean square), where 0.5 was allowed and predicting no change gives 0.70. A change of insulator was 0.69 eV off for electrons, against 0.64, and 0.87 for holes, against 0.92. Without silica, both were about twice as far off as predicting no change. Against internal photoemission, the conduction edges of insulators other than silica lay 0.5 eV too low on silicon, on average, and 0.5 eV too high on germanium. Barriers for holes were 0.7 eV too high on average, and Al₂O₃'s and HfO₂'s on silicon 0.9 to 2.3 eV too high. Nine of the alloy channels weren't compared, SiGe among them. The channel's gap, which the barrier for electrons subtracts, is unchecked, as are the density, the permittivity and the bonds.", "properties": {}}, "caveats": ["The potential feels no long-range field, and it sets where the ions near the interface end up, and so the interface's dipole. Melting eight pairs again in r²SCAN moved their mean barriers by up to 0.7 eV, and the standard errors leave that out.", "A stack has a gap if r²SCAN gives it over 0.3 eV at its one k-point. The others are averaged in, and the mean is unsound if they are the majority.", "By our own rule, a cell is partly crystallised if its cations' strongest Bragg peak is over half a perfect crystal's. Glassy ones have 0.15 to 0.4 of it, and some lie between.", "The hybrid's gaps of these glasses can miss those of real films by about 2 eV either way. Silica's is 9.9 eV against a measured 8.9 (Afanas'ev and Stesmans, 2000)."], "this_stack": {"electron_barrier_ev": 3.593, "hole_barrier_ev": 2.403, "r2scan_gap_at_one_k_point_ev": 1.221}, "mean_of_all_stacks": {"electron_barrier_ev": 3.348, "hole_barrier_ev": 2.649, "percent_with_a_gap": 100.0}, "partly_crystallised": false, "strongest_bragg_peak_of_the_cations": 0.305, "mean_atom_of_the_channel_faces": {"bonds_to_insulator_anions": 2.375, "bonds_to_insulator_cations": 0.062, "bonds_along_the_face": 0.0, "share_with_under_four_bonds": 0.062}, "largest_force_left_ev_angstrom": 0.096, "quench_ps": 13.8, "structure_from_learned_potential": {"lattice_angstrom": [[12.219, 0.0, 0.0], [0.0, 12.219, 0.0], [0.0, 0.0, 31.961]], "sites_fractional": [["In", 0.0083, 0.9911, 0.4912], ["In", 0.2535, 0.2929, 0.4798], ["In", 0.0153, 0.4933, 0.4866], ["In", 0.2958, 0.787, 0.4723], ["In", 0.5025, 0.0128, 0.4678], ["In", 0.7251, 0.2014, 0.4675], ["In", 0.5297, 0.4378, 0.4999], ["In", 0.7754, 0.7815, 0.4668], ["As", 0.1177, 0.3822, 0.4283], ["As", 0.3646, 0.1449, 0.4318], ["As", 0.131, 0.8855, 0.4349], ["As", 0.3868, 0.6162, 0.434], ["As", 0.6273, 0.3704, 0.431], ["As", 0.8861, 0.1051, 0.4309], ["As", 0.6223, 0.8764, 0.424], ["As", 0.8905, 0.6219, 0.4341], ["In", 0.9942, 0.245, 0.3829], ["In", 0.2504, 0.0063, 0.3831], ["In", 0.0087, 0.7537, 0.3841], ["In", 0.2556, 0.5116, 0.383], ["In", 0.4988, 0.2542, 0.3817], ["In", 0.7535, 0.0018, 0.3797], ["In", 0.4923, 0.7411, 0.3815], ["In", 0.7544, 0.5029, 0.3842], ["As", 0.125, 0.125, 0.3345], ["As", 0.375, 0.375, 0.3345], ["As", 0.125, 0.625, 0.3345], ["As", 0.375, 0.875, 0.3345], ["As", 0.625, 0.125, 0.3345], ["As", 0.875, 0.375, 0.3345], ["As", 0.625, 0.625, 0.3345], ["As", 0.875, 0.875, 0.3345], ["In", 0.0, 0.0, 0.2867], ["In", 0.25, 0.25, 0.2867], ["In", 0.0, 0.5, 0.2867], ["In", 0.25, 0.75, 0.2867], ["In", 0.5, 0.0, 0.2867], ["In", 0.75, 0.25, 0.2867], ["In", 0.5, 0.5, 0.2867], ["In", 0.75, 0.75, 0.2867], ["As", 0.125, 0.375, 0.2389], ["As", 0.375, 0.125, 0.2389], ["As", 0.125, 0.875, 0.2389], ["As", 0.375, 0.625, 0.2389], ["As", 0.625, 0.375, 0.2389], ["As", 0.875, 0.125, 0.2389], ["As", 0.625, 0.875, 0.2389], ["As", 0.875, 0.625, 0.2389], ["In", 0.0, 0.25, 0.1912], ["In", 0.25, 0.0, 0.1912], ["In", 0.0, 0.75, 0.1912], ["In", 0.25, 0.5, 0.1912], ["In", 0.5, 0.25, 0.1912], ["In", 0.75, 0.0, 0.1912], ["In", 0.5, 0.75, 0.1912], ["In", 0.75, 0.5, 0.1912], ["As", 0.125, 0.125, 0.1434], ["As", 0.375, 0.375, 0.1434], ["As", 0.125, 0.625, 0.1434], ["As", 0.375, 0.875, 0.1434], ["As", 0.625, 0.125, 0.1434], ["As", 0.875, 0.375, 0.1434], ["As", 0.625, 0.625, 0.1434], ["As", 0.875, 0.875, 0.1434], ["In", 0.0048, 0.0019, 0.0932], ["In", 0.2406, 0.2642, 0.0939], ["In", 0.0061, 0.4929, 0.0947], ["In", 0.2473, 0.7579, 0.0938], ["In", 0.501, 0.0005, 0.0975], ["In", 0.7484, 0.2536, 0.0937], ["In", 0.4957, 0.5029, 0.0974], ["In", 0.7545, 0.7467, 0.0983], ["As", 0.1142, 0.3715, 0.0393], ["As", 0.3832, 0.1367, 0.0499], ["As", 0.1228, 0.8786, 0.0384], ["As", 0.3814, 0.6328, 0.0485], ["As", 0.6238, 0.3908, 0.0481], ["As", 0.8791, 0.1285, 0.0444], ["As", 0.6392, 0.8829, 0.0533], ["As", 0.8752, 0.6215, 0.0511], ["In", 0.9523, 0.2483, 0.9806], ["In", 0.2748, 0.0056, 0.0011], ["In", 0.9722, 0.7376, 0.994], ["In", 0.2151, 0.5425, 0.0065], ["In", 0.5137, 0.2511, 0.0012], ["In", 0.7745, 0.9808, 0.9994], ["In", 0.5516, 0.7293, 0.0101], ["In", 0.7509, 0.5117, 0.9968], ["O", 0.3889, 0.9058, 0.8028], ["Hf", 0.1486, 0.5564, 0.8161], ["O", 0.2622, 0.2866, 0.8928], ["Hf", 0.8891, 0.4725, 0.9172], ["O", 0.296, 0.4415, 0.7972], ["O", 0.0838, 0.5854, 0.753], ["O", 0.666, 0.2981, 0.6003], ["O", 0.0012, 0.9991, 0.8524], ["O", 0.805, 0.4279, 0.6286], ["O", 0.9169, 0.4078, 0.763], ["O", 0.8516, 0.5179, 0.697], ["O", 0.4125, 0.4789, 0.5773], ["O", 0.6531, 0.6833, 0.6863], ["O", 0.4261, 0.6821, 0.6517], ["Hf", 0.1135, 0.9771, 0.5966], ["O", 0.1051, 0.9621, 0.6591], ["Hf", 0.1103, 0.3286, 0.8872], ["Hf", 0.3198, 0.5761, 0.5386], ["O", 0.4396, 0.2221, 0.8395], ["O", 0.8624, 0.7778, 0.8678], ["O", 0.7014, 0.1018, 0.6053], ["Hf", 0.1654, 0.5834, 0.6993], ["O", 0.249, 0.5911, 0.5997], ["O", 0.3115, 0.7404, 0.5363], ["Hf", 0.6027, 0.6476, 0.7498], ["O", 0.4483, 0.0954, 0.7611], ["Hf", 0.3759, 0.1782, 0.9003], ["Hf", 0.785, 0.9777, 0.6267], ["O", 0.8733, 0.8867, 0.5033], ["O", 0.1075, 0.4136, 0.6929], ["Hf", 0.7732, 0.7484, 0.926], ["O", 0.2867, 0.6676, 0.8085], ["O", 0.0564, 0.8947, 0.5464], ["O", 0.6578, 0.7315, 0.8026], ["O", 0.5382, 0.4696, 0.6466], ["O", 0.0622, 0.4737, 0.9167], ["Hf", 0.3823, 0.7996, 0.6934], ["Hf", 0.9365, 0.1382, 0.8811], ["Hf", 0.8329, 0.9284, 0.7279], ["O", 0.8909, 0.4054, 0.9753], ["Hf", 0.3071, 0.8082, 0.8418], ["O", 0.2688, 0.7433, 0.9014], ["O", 0.5612, 0.1199, 0.6801], ["O", 0.1649, 0.8852, 0.8378], ["Hf", 0.4716, 0.0336, 0.825], ["O", 0.5284, 0.7723, 0.5792], ["Hf", 0.3618, 0.2956, 0.787], ["O", 0.7529, 0.721, 0.527], ["O", 0.2863, 0.566, 0.9479], ["O", 0.4801, 0.8953, 0.6533], ["O", 0.7779, 0.0625, 0.8762], ["O", 0.527, 0.3056, 0.7674], ["O", 0.0755, 0.138, 0.6112], ["O", 0.2965, 0.9368, 0.7119], ["O", 0.4965, 0.2903, 0.532], ["O", 0.6349, 0.4973, 0.7195], ["O", 0.7704, 0.5827, 0.7695], ["Hf", 0.791, 0.6486, 0.832], ["O", 0.4523, 0.202, 0.6003], ["O", 0.6177, 0.9453, 0.8262], ["O", 0.3387, 0.2754, 0.7259], ["O", 0.4014, 0.9092, 0.5016], ["O", 0.0843, 0.6718, 0.8548], ["Hf", 0.7841, 0.3754, 0.5623], ["O", 0.6813, 0.6705, 0.8801], ["O", 0.4513, 0.2885, 0.9399], ["O", 0.2511, 0.1793, 0.7902], ["O", 0.644, 0.8587, 0.9109], ["Hf", 0.4053, 0.6638, 0.9273], ["Hf", 0.1536, 0.6186, 0.9114], ["O", 0.0431, 0.4199, 0.603], ["O", 0.4485, 0.8873, 0.8769], ["O", 0.51, 0.4305, 0.8593], ["Hf", 0.8997, 0.3561, 0.8217], ["Hf", 0.9972, 0.8333, 0.827], ["O", 0.1105, 0.6587, 0.9726], ["O", 0.0608, 0.8192, 0.7687], ["O", 0.717, 0.279, 0.7056], ["Hf", 0.1644, 0.0593, 0.8267], ["O", 0.3084, 0.0613, 0.859], ["Hf", 0.5084, 0.9489, 0.9316], ["Hf", 0.9153, 0.6338, 0.7427], ["O", 0.7329, 0.3645, 0.8011], ["O", 0.2735, 0.9451, 0.5915], ["O", 0.1448, 0.5502, 0.5283], ["Hf", 0.2913, 0.098, 0.7318], ["Hf", 0.776, 0.2369, 0.643], ["Hf", 0.7622, 0.4122, 0.7421], ["O", 0.4564, 0.7987, 0.9598], ["O", 0.9217, 0.3194, 0.8855], ["O", 0.4831, 0.7545, 0.7354], ["O", 0.0558, 0.2119, 0.9303], ["O", 0.6787, 0.4902, 0.5395], ["O", 0.6608, 0.2809, 0.8828], ["Hf", 0.0182, 0.1151, 0.6734], ["O", 0.6701, 0.6361, 0.6109], ["Hf", 0.689, 0.15, 0.9218], ["Hf", 0.758, 0.0455, 0.8142], ["O", 0.2451, 0.5273, 0.868], ["Hf", 0.0324, 0.2551, 0.5636], ["O", 0.0633, 0.4176, 0.831], ["O", 0.0818, 0.1918, 0.8496], ["Hf", 0.3626, 0.3192, 0.5704], ["Hf", 0.5938, 0.1743, 0.5612], ["Hf", 0.5941, 0.3058, 0.8268], ["Hf", 0.4522, 0.0685, 0.6396], ["Hf", 0.1293, 0.8946, 0.722], ["O", 0.4549, 0.6804, 0.8646], ["Hf", 0.5761, 0.4024, 0.9207], ["O", 0.8909, 0.6325, 0.9376], ["O", 0.3674, 0.0433, 0.9478], ["O", 0.9269, 0.6893, 0.8008], ["O", 0.7181, 0.8993, 0.6751], ["O", 0.3013, 0.3592, 0.6277], ["Hf", 0.6813, 0.5287, 0.659], ["Hf", 0.8931, 0.816, 0.5605], ["Hf", 0.9647, 0.4308, 0.6599], ["O", 0.0512, 0.5926, 0.6545], ["Hf", 0.391, 0.5259, 0.6386], ["O", 0.5305, 0.0851, 0.8927], ["Hf", 0.5992, 0.1647, 0.7374], ["O", 0.8485, 0.1468, 0.9404], ["O", 0.344, 0.4241, 0.5061], ["O", 0.6498, 0.2722, 0.9624], ["O", 0.3249, 0.1265, 0.6687], ["O", 0.028, 0.1356, 0.5246], ["Hf", 0.6251, 0.6483, 0.5514], ["O", 0.6325, 0.0331, 0.9639], ["O", 0.5045, 0.5595, 0.7848], ["O", 0.971, 0.6789, 0.5729], ["O", 0.883, 0.2488, 0.5914], ["O", 0.848, 0.0906, 0.6665], ["O", 0.9389, 0.3856, 0.5297], ["O", 0.7417, 0.8389, 0.5966], ["O", 0.8474, 0.5023, 0.8531], ["O", 0.9788, 0.9936, 0.7179], ["O", 0.4994, 0.0123, 0.5771], ["O", 0.8549, 0.9201, 0.7914], ["O", 0.7228, 0.4712, 0.9317], ["Hf", 0.586, 0.7966, 0.8551], ["O", 0.9381, 0.2731, 0.6707], ["O", 0.144, 0.1841, 0.7024], ["O", 0.1647, 0.0147, 0.7637], ["Hf", 0.0881, 0.574, 0.5888], ["O", 0.6868, 0.6759, 0.9763], ["O", 0.3008, 0.4951, 0.6912], ["Hf", 0.4016, 0.5447, 0.8297], ["O", 0.2163, 0.7428, 0.7003], ["O", 0.7249, 0.0531, 0.7473], ["Hf", 0.4061, 0.8793, 0.5632], ["O", 0.6138, 0.0984, 0.5026], ["O", 0.5049, 0.5404, 0.9396], ["O", 0.6233, 0.1471, 0.807], ["O", 0.8737, 0.7709, 0.7176], ["Hf", 0.6159, 0.7865, 0.6389], ["O", 0.8677, 0.187, 0.8219], ["O", 0.9319, 0.9359, 0.6048], ["O", 0.8564, 0.8536, 0.967], ["O", 0.7258, 0.2578, 0.5275], ["O", 0.4905, 0.6011, 0.5184], ["Hf", 0.2375, 0.3169, 0.6818], ["O", 0.2119, 0.2748, 0.5459]]}, "structure_after_r2scan": {"lattice_angstrom": [[12.219, 0.0, 0.0], [0.0, 12.219, 0.0], [0.0, 0.0, 31.961]], "sites_fractional": [["In", 0.0104, 0.9692, 0.4938], ["In", 0.2464, 0.2844, 0.4789], ["In", 0.0075, 0.4781, 0.4883], ["In", 0.2927, 0.774, 0.4729], ["In", 0.4957, 0.0012, 0.4684], ["In", 0.719, 0.1896, 0.4687], ["In", 0.524, 0.4235, 0.5012], ["In", 0.7699, 0.7711, 0.4666], ["As", 0.1135, 0.3779, 0.4275], ["As", 0.3617, 0.1379, 0.4323], ["As", 0.1315, 0.8762, 0.4346], ["As", 0.3886, 0.6105, 0.4334], ["As", 0.6261, 0.3619, 0.4321], ["As", 0.8884, 0.0997, 0.4343], ["As", 0.6205, 0.8716, 0.4238], ["As", 0.8882, 0.6134, 0.4346], ["In", 0.99, 0.2404, 0.3835], ["In", 0.248, 0.0022, 0.3831], ["In", 0.0046, 0.7483, 0.3845], ["In", 0.2538, 0.5085, 0.3834], ["In", 0.496, 0.2503, 0.3823], ["In", 0.7535, 0.0006, 0.3812], ["In", 0.4895, 0.7388, 0.3811], ["In", 0.7506, 0.4982, 0.3849], ["As", 0.125, 0.125, 0.3345], ["As", 0.375, 0.375, 0.3345], ["As", 0.125, 0.625, 0.3345], ["As", 0.375, 0.875, 0.3345], ["As", 0.625, 0.125, 0.3345], ["As", 0.875, 0.375, 0.3345], ["As", 0.625, 0.625, 0.3345], ["As", 0.875, 0.875, 0.3345], ["In", 0.0, 0.0, 0.2867], ["In", 0.25, 0.25, 0.2867], ["In", 0.0, 0.5, 0.2867], ["In", 0.25, 0.75, 0.2867], ["In", 0.5, 0.0, 0.2867], ["In", 0.75, 0.25, 0.2867], ["In", 0.5, 0.5, 0.2867], ["In", 0.75, 0.75, 0.2867], ["As", 0.125, 0.375, 0.2389], ["As", 0.375, 0.125, 0.2389], ["As", 0.125, 0.875, 0.2389], ["As", 0.375, 0.625, 0.2389], ["As", 0.625, 0.375, 0.2389], ["As", 0.875, 0.125, 0.2389], ["As", 0.625, 0.875, 0.2389], ["As", 0.875, 0.625, 0.2389], ["In", 0.0, 0.25, 0.1912], ["In", 0.25, 0.0, 0.1912], ["In", 0.0, 0.75, 0.1912], ["In", 0.25, 0.5, 0.1912], ["In", 0.5, 0.25, 0.1912], ["In", 0.75, 0.0, 0.1912], ["In", 0.5, 0.75, 0.1912], ["In", 0.75, 0.5, 0.1912], ["As", 0.125, 0.125, 0.1434], ["As", 0.375, 0.375, 0.1434], ["As", 0.125, 0.625, 0.1434], ["As", 0.375, 0.875, 0.1434], ["As", 0.625, 0.125, 0.1434], ["As", 0.875, 0.375, 0.1434], ["As", 0.625, 0.625, 0.1434], ["As", 0.875, 0.875, 0.1434], ["In", 0.0069, 0.997, 0.0929], ["In", 0.2412, 0.2623, 0.0937], ["In", 0.0058, 0.4917, 0.0942], ["In", 0.2479, 0.7563, 0.0935], ["In", 0.5045, 0.9961, 0.0963], ["In", 0.7475, 0.2524, 0.0934], ["In", 0.4967, 0.5008, 0.0969], ["In", 0.7536, 0.7473, 0.0971], ["As", 0.1093, 0.3635, 0.0397], ["As", 0.3783, 0.1276, 0.0494], ["As", 0.1162, 0.8674, 0.0377], ["As", 0.3772, 0.6268, 0.0482], ["As", 0.6173, 0.3813, 0.0468], ["As", 0.8727, 0.1183, 0.0461], ["As", 0.6413, 0.8807, 0.0499], ["As", 0.8665, 0.6115, 0.051], ["In", 0.9336, 0.2285, 0.9798], ["In", 0.2656, 0.9959, 0.0016], ["In", 0.9612, 0.7214, 0.992], ["In", 0.2081, 0.5348, 0.0071], ["In", 0.5093, 0.2359, 0.0], ["In", 0.7763, 0.979, 0.9923], ["In", 0.5477, 0.7224, 0.0101], ["In", 0.7422, 0.5002, 0.9952], ["O", 0.3786, 0.8834, 0.8026], ["Hf", 0.1378, 0.5323, 0.8159], ["O", 0.2459, 0.2618, 0.8969], ["Hf", 0.8782, 0.4536, 0.9163], ["O", 0.284, 0.421, 0.7976], ["O", 0.0726, 0.5618, 0.7532], ["O", 0.6569, 0.282, 0.6009], ["O", 0.9883, 0.978, 0.8519], ["O", 0.7961, 0.4115, 0.6285], ["O", 0.9072, 0.3718, 0.7621], ["O", 0.8468, 0.4991, 0.6981], ["O", 0.4033, 0.4618, 0.5773], ["O", 0.643, 0.664, 0.6854], ["O", 0.4167, 0.6637, 0.6503], ["Hf", 0.1009, 0.9756, 0.5921], ["O", 0.0905, 0.9517, 0.6556], ["Hf", 0.0958, 0.306, 0.888], ["Hf", 0.3105, 0.5615, 0.5395], ["O", 0.4261, 0.2057, 0.8399], ["O", 0.8524, 0.7596, 0.8664], ["O", 0.6908, 0.0857, 0.6054], ["Hf", 0.1562, 0.5602, 0.6999], ["O", 0.2398, 0.5748, 0.6002], ["O", 0.3041, 0.7262, 0.5367], ["Hf", 0.5919, 0.6289, 0.7484], ["O", 0.4325, 0.077, 0.7618], ["Hf", 0.3649, 0.159, 0.9001], ["Hf", 0.774, 0.96, 0.6247], ["O", 0.8706, 0.8717, 0.5031], ["O", 0.0989, 0.3904, 0.6913], ["Hf", 0.7646, 0.7334, 0.9241], ["O", 0.275, 0.6466, 0.8082], ["O", 0.0534, 0.8649, 0.5479], ["O", 0.6462, 0.7106, 0.8014], ["O", 0.5272, 0.4508, 0.647], ["O", 0.0509, 0.4526, 0.917], ["Hf", 0.3694, 0.7809, 0.6913], ["Hf", 0.9242, 0.1139, 0.881], ["Hf", 0.8189, 0.916, 0.7252], ["O", 0.8792, 0.3879, 0.9749], ["Hf", 0.2942, 0.7872, 0.8413], ["O", 0.2584, 0.7233, 0.9008], ["O", 0.5353, 0.098, 0.6805], ["O", 0.1514, 0.8639, 0.8359], ["Hf", 0.4593, 0.0135, 0.8242], ["O", 0.5225, 0.7599, 0.5777], ["Hf", 0.3477, 0.2748, 0.7869], ["O", 0.7472, 0.7068, 0.526], ["O", 0.2775, 0.5489, 0.9483], ["O", 0.4632, 0.8769, 0.6497], ["O", 0.7642, 0.0445, 0.8754], ["O", 0.512, 0.2864, 0.7669], ["O", 0.0736, 0.1421, 0.6172], ["O", 0.2842, 0.9213, 0.7078], ["O", 0.487, 0.2749, 0.5317], ["O", 0.6279, 0.4785, 0.719], ["O", 0.7638, 0.5622, 0.7687], ["Hf", 0.78, 0.6273, 0.8306], ["O", 0.4398, 0.1852, 0.5999], ["O", 0.6057, 0.9255, 0.8255], ["O", 0.3236, 0.2563, 0.7263], ["O", 0.3957, 0.8961, 0.5017], ["O", 0.0731, 0.6466, 0.8543], ["Hf", 0.7768, 0.3593, 0.5632], ["O", 0.6725, 0.6524, 0.8789], ["O", 0.4451, 0.2702, 0.9384], ["O", 0.2369, 0.1578, 0.7904], ["O", 0.6332, 0.8405, 0.9098], ["Hf", 0.3957, 0.6467, 0.9275], ["Hf", 0.1438, 0.5974, 0.9105], ["O", 0.0336, 0.4001, 0.6031], ["O", 0.4372, 0.8668, 0.8767], ["O", 0.5014, 0.4144, 0.858], ["Hf", 0.8884, 0.333, 0.8214], ["Hf", 0.9838, 0.8157, 0.8241], ["O", 0.1012, 0.6445, 0.9716], ["O", 0.047, 0.7952, 0.7648], ["O", 0.701, 0.2572, 0.7054], ["Hf", 0.1532, 0.0388, 0.8263], ["O", 0.2973, 0.0408, 0.8584], ["Hf", 0.4967, 0.9293, 0.931], ["Hf", 0.9058, 0.6226, 0.7415], ["O", 0.7209, 0.3468, 0.8006], ["O", 0.2649, 0.9424, 0.5903], ["O", 0.1366, 0.5336, 0.5293], ["Hf", 0.2757, 0.0788, 0.7317], ["Hf", 0.7644, 0.2166, 0.6436], ["Hf", 0.7546, 0.3906, 0.7415], ["O", 0.4463, 0.782, 0.96], ["O", 0.9069, 0.2969, 0.8862], ["O", 0.473, 0.7365, 0.7326], ["O", 0.0375, 0.1873, 0.9304], ["O", 0.6735, 0.4752, 0.5396], ["O", 0.6488, 0.2625, 0.8814], ["Hf", 0.0065, 0.099, 0.675], ["O", 0.6571, 0.6177, 0.6105], ["Hf", 0.6716, 0.1299, 0.9194], ["Hf", 0.7444, 0.0266, 0.8129], ["O", 0.2349, 0.5056, 0.8683], ["Hf", 0.0266, 0.239, 0.5674], ["O", 0.0517, 0.3941, 0.8317], ["O", 0.0685, 0.1699, 0.85], ["Hf", 0.3526, 0.3035, 0.5699], ["Hf", 0.5831, 0.1583, 0.5617], ["Hf", 0.5817, 0.2878, 0.8256], ["Hf", 0.4285, 0.051, 0.6382], ["Hf", 0.1171, 0.8753, 0.7192], ["O", 0.4443, 0.6603, 0.8642], ["Hf", 0.5661, 0.3859, 0.9191], ["O", 0.8795, 0.6139, 0.9374], ["O", 0.3579, 0.0274, 0.9473], ["O", 0.9154, 0.6715, 0.8002], ["O", 0.7036, 0.8826, 0.6734], ["O", 0.2916, 0.3419, 0.6269], ["Hf", 0.67, 0.51, 0.6584], ["Hf", 0.8884, 0.7981, 0.5602], ["Hf", 0.9547, 0.4107, 0.6609], ["O", 0.0418, 0.5733, 0.6553], ["Hf", 0.3804, 0.5064, 0.639], ["O", 0.5197, 0.0652, 0.8912], ["Hf", 0.5827, 0.1459, 0.7363], ["O", 0.832, 0.1117, 0.9433], ["O", 0.3364, 0.4142, 0.5048], ["O", 0.6442, 0.2528, 0.9613], ["O", 0.3043, 0.1195, 0.6672], ["O", 0.043, 0.0893, 0.5398], ["Hf", 0.6187, 0.6354, 0.551], ["O", 0.6177, 0.0155, 0.963], ["O", 0.4902, 0.5424, 0.7827], ["O", 0.9598, 0.6569, 0.5733], ["O", 0.8746, 0.2301, 0.592], ["O", 0.8352, 0.0665, 0.6677], ["O", 0.9332, 0.3621, 0.5292], ["O", 0.7363, 0.8175, 0.5967], ["O", 0.8383, 0.4825, 0.8524], ["O", 0.9699, 0.9724, 0.7175], ["O", 0.4908, 0.9991, 0.5757], ["O", 0.8435, 0.9041, 0.7892], ["O", 0.7126, 0.4537, 0.9306], ["Hf", 0.5745, 0.7768, 0.8541], ["O", 0.9204, 0.2546, 0.6725], ["O", 0.1296, 0.1627, 0.7065], ["O", 0.1559, 0.9887, 0.7635], ["Hf", 0.0789, 0.5561, 0.5902], ["O", 0.679, 0.6626, 0.9754], ["O", 0.292, 0.4753, 0.6915], ["Hf", 0.3913, 0.5268, 0.8286], ["O", 0.2054, 0.7218, 0.6993], ["O", 0.7088, 0.0349, 0.7465], ["Hf", 0.3974, 0.8664, 0.5637], ["O", 0.6083, 0.0847, 0.5028], ["O", 0.4953, 0.5228, 0.9389], ["O", 0.6096, 0.1284, 0.8062], ["O", 0.8557, 0.7569, 0.7169], ["Hf", 0.6048, 0.7688, 0.6385], ["O", 0.8553, 0.1646, 0.8216], ["O", 0.9205, 0.9296, 0.6005], ["O", 0.8505, 0.8404, 0.9639], ["O", 0.717, 0.2421, 0.5289], ["O", 0.4828, 0.5863, 0.5194], ["Hf", 0.2272, 0.2891, 0.68], ["O", 0.2015, 0.2633, 0.5445]]}, "definitions": "The barrier for holes is the channel's valence edge less the insulator's, and that for electrons is the insulator's conduction edge less the channel's. By our own rule, the glass's valence edge passes over one filled level for every 20 anions, which in oxides usually puts it 0.2 to 0.7 eV under the highest, and with nitrogen can put it further. Its conduction edge passes over up to as many empty levels that are spread over fewer than ten atoms.", "run_times": ["r²SCAN and HSE06 on the channel's crystal in our DFT code (8 atoms): 52 s on 16 vCPUs (AMD EPYC).", "melt, quench and vibrations of the glass with PET-MAD, 6 runs (99 atoms): 858 to 1,550 s each on 4 vCPUs (AMD EPYC, Intel Xeon).", "r²SCAN relaxation of the glass in our DFT code, 6 runs (99 atoms): 121 to 575 s each on 16 vCPUs (AMD EPYC, Intel Xeon).", "levels of the glass in our DFT code, once with HSE06 and twice with dielectric-dependent PBE0, 6 runs (99 atoms): 457 to 883 s each on 16 vCPUs (AMD EPYC, Intel Xeon).", "melt and quench of the insulator on the channel with PET-MAD, 10 runs (250 atoms): 777 to 1,558 s each on 16 vCPUs (AMD EPYC, Intel Xeon).", "r²SCAN relaxation of the stack in our DFT code, 10 runs (250 atoms): 407 to 1,021 s each on 16 vCPUs (AMD EPYC, Intel Xeon)."]}